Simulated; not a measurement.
{"formula": "Zr2Ge", "space_group": "P-62m", "property": "Raman spectrum", "method": {"name": "harmonic modes at Γ, from force constants by perturbation theory in r²SCAN", "program": "The DFT code, with our own scripts for the modes and their symmetries", "known_error": "In our tests on 8 metals, half of 23 measured Raman lines were met within 2.1%, but three were 13 to 15% off."}, "notes": ["Only a few kinds of bond are examined in naming a mode's motion, so it may also stretch others.", "The lines' areas aren't calculated.", "The k-points can move a metal's low modes far: in our tests a denser mesh raised one by half in one metal, and made a large imaginary one real in another."], "caution": "Some of these results are doubtful; see the notes after them.", "values": {"lines_allowed_by_symmetry": 10, "strongest_line_cm-1": null, "strongest_line_percent_of_area": null, "strongest_line_efficiency_1e-9_per_cm_per_sr": null, "total_efficiency_1e-9_per_cm_per_sr": null, "lines": [{"frequency_cm-1": 104, "symmetry": "E′", "kinetic_energy_and_motion": "Ge 52%, Zr 48%"}, {"frequency_cm-1": 136, "symmetry": "E′", "kinetic_energy_and_motion": "Zr 76%, Ge 24%"}, {"frequency_cm-1": 157, "symmetry": "A1′", "kinetic_energy_and_motion": "Zr 100%"}, {"frequency_cm-1": 162, "symmetry": "E″", "kinetic_energy_and_motion": "Zr 100%"}, {"frequency_cm-1": 179, "symmetry": "E″", "kinetic_energy_and_motion": "Zr 100%"}, {"frequency_cm-1": 191, "symmetry": "E′", "kinetic_energy_and_motion": "Zr 73%, Ge 27%"}, {"frequency_cm-1": 202, "symmetry": "E′", "kinetic_energy_and_motion": "Ge 74%, Zr 26%; stretches Zr–Ge"}, {"frequency_cm-1": 208, "symmetry": "A1′", "kinetic_energy_and_motion": "Zr 100%"}, {"frequency_cm-1": 222, "symmetry": "E′", "kinetic_energy_and_motion": "Ge 50%, Zr 50%; stretches Zr–Ge"}, {"frequency_cm-1": 254, "symmetry": "E′", "kinetic_energy_and_motion": "Zr 56%, Ge 44%; stretches Zr–Ge"}], "optical_modes_by_where_symmetry_allows_them": {"Raman": "2A1′ + 2E″", "infrared": "3A2″", "Raman and infrared": "6E′", "neither Raman nor infrared": "A1″ + 2A2′"}}, "structure": {"cell": {"a": 7.446, "c": 3.814}, "sites": [["Zr", "3f", 0.4048, 0, 0], ["Zr", "3g", 0.7433, 0, 0.5], ["Ge", "1a", 0, 0, 0], ["Ge", "2d", "1/3", "2/3", 0.5]], "relaxed_in": "r²SCAN", "starting_structure": "a calculated one from the Alexandria database"}, "ground_state": {"method": "r²SCAN", "program": "dft", "energy_above_hull_meV_per_atom": 28, "magnetic_order": "none"}, "notes_on_the_results": {"notes": ["In r²SCAN the crystal has no gap, so any laser would be in resonance.", "A separate calculation of its harmonic spectrum, by frozen waves, found no imaginary mode at its own wavevectors.", "The remaining notes are on the crystal's structure and ground state.", "The crystal lies 28 meV per atom above another structure of this formula, one built by analogy with a form of Hf₂Ge, in space group I4/mcm."]}, "run_times": {"this_property": ["r²SCAN DFPT Γ-point phonons with their ground state (9 atoms, 637 k-points): 20 min on 16 vCPUs (Intel Xeon)."]}}